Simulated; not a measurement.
{"material": "amorphous SiO₂/largely crystalline HfO₂ with an oxide layer of 75% Ac and 25% Gd", "family": "dipole layers between amorphous silica and largely crystalline hafnia", "design": {"dopant": "Gd", "codopant": "Ac", "share": 75}, "added_cations_1e14_per_cm2": {"Ac": 5.44, "Gd": 1.81}, "method": "Learned potentials made this structure. NEP89 quenched the two films, and PET-MAD relaxed them, and then, with every mass set to 25 u, melted the middle of the stack at 5000 K, held it at 3200 K for 4.5 ps, cooled it to 1400 K in 9 ps and then to 100 K, and relaxed it. r²SCAN in VASP at 420 eV (PAW, Γ point, dipole correction) then relaxed it for up to 12 steps, towards 0.12 eV/Å. Atoms tagged 0 stayed where the potentials put them, and those tagged 2 moved as one body. A threshold shift is the vacuum step of a blank, which is the same stack with a layer of HfO₂, less this stack's. The learned potential is poor for open 4f shells, so it melted Y in place of Gd, and only the DFT relaxation tells the two apart. There Gd is trivalent, with its 4f electrons held in the core, so their levels are left out of the gap. Our DFT code has no PAW file of Eu, Gd or Yb with 4f in the core, so VASP calculated these cells. The undoped ones are our DFT code's.", "check_against_measurements": "This method missed its check: for six elements, differences between mean shifts were 0.32 V off, where 0.25 was allowed and predicting no change gives 0.44. That supports a large change's direction, and not its size. The other quantities are unchecked. No measured shift was compared for Ac. Measured with Gd alone, in other stacks: about −0.35 V from a cap of unknown dose, though +0.11 V without the gate's silicon overlayer (Caraveo-Frescas et al., Applied Physics Letters, 2012).", "limits": "There is no silicon channel, gate metal or fixed charge, and the layer was put at the interface by hand. The potentials have no explicit long-range electrostatics. PET-MAD's energies favour large dipoles more than r²SCAN's do, so it probably exaggerates differences between layers. The slab's free faces can set its gap. The melt's height is fixed by an assumed volume for each oxide, which the added thickness mostly repeats.", "note": "This is one small glass. Its step scatters from glass to glass by 0.6 to 1.2 V, depending on the layer, so only the mean of many is a prediction. A state's shares are of its weight inside VASP's PAW spheres, and another division would give other shares.", "zero_of_the_shifts": "The blank only adds HfO₂ to HfO₂, which should shift nothing, yet its vacuum step lies 0.26 ± 0.05 V from that of the stack with no layer, for an unknown cause. So the zero of these shifts is unsure by about that much, and those from the blank were mostly more negative than the measured ones.", "threshold_shift_of_all_cells_V": {"mean": -0.62, "standard_error": 0.065, "cells": 128, "mean_from_the_stack_with_no_layer": -0.355}, "r2SCAN": {"vacuum_step_hafnia_less_silica_eV": -1.644, "slab_gap_eV": 4.201, "highest_filled_state_shares": {"O": 0.95, "Si": 0.0, "Hf": 0.01, "Gd": 0.0, "Ac": 0.04}, "lowest_empty_state_shares": {"O": 0.15, "Si": 0.0, "Hf": 0.85, "Gd": 0.0, "Ac": 0.0}, "threshold_shift_V": 0.144, "largest_force_left_eV_per_angstrom": 0.087, "dopants": {"Ac": {"effective_coordination_number": 6.21, "oxygen_bond_angstrom": 2.53, "share_of_its_oxygens_on_Si": 0.69, "share_of_its_oxygens_on_Hf": 0.41}, "Gd": {"effective_coordination_number": 4.82, "oxygen_bond_angstrom": 2.27, "share_of_its_oxygens_on_Si": 0.9, "share_of_its_oxygens_on_Hf": 0.3}}, "Si_O_Si_bridges": 36, "oxygens_on_one_Si": 24, "O_O_bonds": 0}, "structure_from_the_learned_potentials": {"cell_angstrom": [10.5, 10.5, 30.0], "elements": "O Si O O O O Si O O O Si O O O Si O O Si O Si O Si O O O Si O Si Si O Si Si O O O O Si O O O O O Si O O O O O Si Si Si Si O O O O O O O O Si O O Si Si Si O O Si O Si O O Hf O Hf Hf Hf Hf O Hf O Hf Hf O O Hf O Hf O Hf O Hf O O Hf O O O Hf O Hf O O O O O O O O O O Hf O O O O O O O O O O O Hf Hf Hf O Hf O O Hf O O O O Hf O Hf O Hf O O O Gd Gd Ac O Ac O O Ac Ac O Ac O O O O Ac O O O O", "tags": "01010000100110100100010101110100001000111101111011010101101111101001001111221122122112121211222211111221222112212122211112221221111212111222212111111111111111111111", "positions_angstrom": [[2.121, 7.28, 5.451], [6.372, 8.47, 10.196], [10.264, 1.556, 8.186], [7.526, 0.454, 17.126], [2.691, 8.242, 7.94], [8.355, 8.876, 7.005], [4.831, 10.38, 6.334], [0.05, 10.174, 6.225], [1.481, 1.036, 12.24], [6.27, 8.581, 8.573], [0.687, 0.964, 6.962], [2.661, 6.63, 12.201], [1.533, 2.584, 10.108], [10.127, 7.461, 5.822], [1.378, 7.466, 11.692], [0.096, 8.623, 8.238], [5.405, 4.219, 6.6], [6.102, 5.437, 10.266], [1.073, 3.748, 7.79], [0.381, 2.865, 8.945], [3.674, 9.359, 5.756], [8.42, 3.333, 10.785], [3.021, 3.514, 5.927], [7.45, 9.586, 10.77], [0.8, 4.905, 5.467], [4.686, 0.346, 15.259], [0.978, 3.543, 17.055], [0.67, 2.283, 16.055], [0.868, 6.426, 6.034], [9.318, 6.731, 14.795], [1.425, 3.586, 6.215], [3.498, 0.993, 8.557], [4.831, 1.484, 5.86], [4.603, 10.494, 7.927], [5.03, 8.726, 11.021], [6.742, 6.724, 6.843], [9.913, 8.779, 6.775], [4.023, 2.496, 8.159], [3.261, 0.643, 10.111], [3.542, 2.507, 11.874], [8.039, 8.597, 16.111], [7.894, 1.757, 10.752], [6.857, 8.356, 7.087], [7.256, 4.252, 10.14], [4.207, 4.489, 14.276], [9.729, 3.548, 9.859], [5.216, 4.942, 11.52], [1.055, 6.288, 7.653], [5.445, 5.315, 15.022], [9.051, 7.365, 16.308], [1.317, 7.613, 8.543], [0.31, 6.573, 14.111], [0.813, 2.128, 5.812], [1.486, 9.026, 12.149], [2.126, 0.716, 7.704], [0.432, 4.947, 14.248], [7.591, 0.644, 13.058], [6.137, 9.443, 6.091], [6.825, 6.9, 10.509], [1.282, 7.286, 10.107], [0.5, 10.273, 12.62], [8.537, 3.675, 12.386], [4.903, 1.849, 14.777], [5.452, 5.758, 7.214], [8.152, 0.316, 11.555], [3.242, 7.932, 6.422], [4.287, 6.706, 6.607], [5.713, 6.756, 14.428], [4.372, 2.923, 6.616], [5.309, 5.519, 8.82], [2.442, 1.634, 11.088], [9.637, 2.298, 15.38], [4.28, 4.276, 20.978], [7.723, 5.853, 19.069], [2.567, 3.457, 22.528], [4.317, 4.871, 23.014], [4.447, 6.484, 18.249], [0.818, 0.797, 19.162], [4.317, 10.118, 23.028], [6.071, 5.983, 22.734], [6.142, 8.518, 20.41], [9.566, 3.453, 22.532], [0.817, 4.868, 23.014], [2.489, 8.396, 20.263], [9.316, 4.613, 18.955], [2.566, 0.731, 22.732], [9.658, 8.628, 20.504], [4.316, 8.744, 24.499], [4.23, 0.509, 19.056], [7.813, 3.496, 24.487], [6.243, 9.096, 17.01], [6.034, 9.932, 15.11], [9.568, 2.202, 24.116], [2.566, 8.705, 22.544], [4.313, 3.499, 24.485], [0.818, 10.116, 23.028], [0.689, 7.413, 20.179], [7.775, 4.688, 20.903], [2.436, 9.872, 18.84], [9.533, 3.272, 20.403], [6.062, 9.93, 18.914], [7.819, 4.869, 23.018], [0.816, 6.303, 24.545], [7.798, 9.9, 20.845], [4.317, 1.06, 24.544], [6.064, 3.458, 22.53], [6.064, 8.706, 22.544], [3.507, 9.994, 14.567], [8.001, 7.383, 20.37], [0.818, 1.059, 24.546], [0.82, 3.497, 24.485], [4.894, 5.298, 16.569], [2.567, 7.45, 24.123], [0.862, 4.674, 20.756], [7.822, 6.302, 24.548], [9.567, 0.726, 22.736], [6.069, 0.731, 22.734], [4.505, 8.102, 16.873], [9.604, 1.891, 18.818], [0.921, 0.897, 16.954], [0.867, 9.911, 20.873], [9.568, 5.981, 22.73], [9.565, 8.702, 22.543], [4.317, 6.304, 24.543], [6.088, 3.496, 20.433], [7.816, 10.116, 23.03], [6.067, 2.207, 24.115], [4.402, 7.413, 20.211], [2.478, 3.551, 20.374], [2.717, 1.93, 19.029], [8.441, 6.132, 17.139], [2.568, 2.207, 24.114], [4.317, 9.955, 20.812], [2.566, 5.983, 22.729], [7.723, 2.18, 20.418], [0.816, 2.179, 20.621], [8.007, 0.657, 19.062], [7.817, 1.057, 24.549], [9.568, 7.449, 24.123], [0.817, 8.744, 24.499], [6.069, 7.452, 24.125], [2.595, 7.342, 18.407], [7.812, 8.743, 24.501], [5.975, 4.944, 18.99], [8.468, 0.214, 15.084], [8.877, 4.195, 14.478], [2.014, 9.076, 16.37], [9.631, 9.876, 18.938], [4.37, 8.134, 13.115], [1.568, 7.286, 14.77], [10.448, 7.79, 16.968], [2.334, 4.266, 12.947], [0.786, 5.704, 18.185], [4.376, 0.405, 16.923], [3.57, 3.148, 16.72], [6.39, 7.469, 18.456], [5.343, 2.122, 19.179], [9.734, 10.447, 11.612], [0.094, 6.863, 12.507], [5.814, 2.878, 12.738], [10.475, 10.136, 14.138], [6.722, 4.301, 14.757], [3.047, 4.72, 18.662], [1.886, 2.492, 14.977]]}, "structure_after_r2SCAN": {"cell_angstrom": [10.5, 10.5, 30.0], "elements": "O Si O O O O Si O O O Si O O O Si O O Si O Si O Si O O O Si O Si Si O Si Si O O O O Si O O O O O Si O O O O O Si Si Si Si O O O O O O O O Si O O Si Si Si O O Si O Si O O Hf O Hf Hf Hf Hf O Hf O Hf Hf O O Hf O Hf O Hf O Hf O O Hf O O O Hf O Hf O O O O O O O O O O Hf O O O O O O O O O O O Hf Hf Hf O Hf O O Hf O O O O Hf O Hf O Hf O O O Gd Gd Ac O Ac O O Ac Ac O Ac O O O O Ac O O O O", "tags": "01010000100110100100010101110100001000111101111011010101101111101001001111221122122112121211222211111221222112212122211112221221111212111222212111111111111111111111", "positions_angstrom": [[2.121, 7.28, 5.451], [6.418, 8.543, 10.186], [10.264, 1.556, 8.186], [7.33, 0.646, 16.883], [2.691, 8.242, 7.94], [8.355, 8.876, 7.005], [4.831, 10.38, 6.334], [0.05, 10.174, 6.225], [1.501, 1.115, 12.243], [6.27, 8.581, 8.573], [0.687, 0.964, 6.962], [2.667, 6.736, 12.176], [1.508, 2.595, 10.1], [10.127, 7.461, 5.822], [1.39, 7.546, 11.648], [0.096, 8.623, 8.238], [5.405, 4.219, 6.6], [6.094, 5.522, 10.263], [1.073, 3.748, 7.79], [0.381, 2.865, 8.945], [3.674, 9.359, 5.756], [8.426, 3.403, 10.714], [3.021, 3.514, 5.927], [7.572, 9.635, 10.622], [0.8, 4.905, 5.467], [4.504, 0.53, 15.035], [0.873, 3.692, 16.923], [0.569, 2.471, 15.881], [0.868, 6.426, 6.034], [9.211, 6.945, 14.568], [1.425, 3.586, 6.215], [3.498, 0.993, 8.557], [4.831, 1.484, 5.86], [4.603, 10.494, 7.927], [5.116, 8.914, 11.018], [6.742, 6.724, 6.843], [9.913, 8.779, 6.775], [4.023, 2.496, 8.159], [3.232, 0.641, 10.1], [3.547, 2.591, 11.773], [7.856, 8.779, 15.878], [7.934, 1.828, 10.608], [6.857, 8.356, 7.087], [7.228, 4.318, 10.136], [4.099, 4.687, 14.153], [9.729, 3.635, 9.785], [5.175, 5.077, 11.495], [1.055, 6.288, 7.653], [5.373, 5.471, 14.861], [8.867, 7.548, 16.065], [1.317, 7.613, 8.543], [0.239, 6.7, 14.002], [0.813, 2.128, 5.812], [1.458, 9.116, 12.041], [2.126, 0.716, 7.704], [0.352, 5.089, 14.2], [7.547, 0.719, 12.892], [6.137, 9.443, 6.091], [6.83, 6.969, 10.505], [1.302, 7.28, 10.083], [0.509, 10.359, 12.561], [8.556, 3.727, 12.31], [4.802, 2.033, 14.612], [5.452, 5.758, 7.214], [8.177, 0.401, 11.419], [3.242, 7.932, 6.422], [4.287, 6.706, 6.607], [5.776, 6.912, 14.35], [4.372, 2.923, 6.616], [5.309, 5.519, 8.82], [2.45, 1.668, 11.069], [9.543, 2.445, 15.223], [4.127, 4.472, 20.69], [7.558, 6.059, 18.776], [2.404, 3.668, 22.207], [4.154, 5.082, 22.693], [4.286, 6.693, 18.003], [0.657, 1.025, 18.901], [4.154, 10.329, 22.706], [5.909, 6.194, 22.412], [5.994, 8.71, 20.111], [9.403, 3.664, 22.211], [0.654, 5.079, 22.693], [2.338, 8.605, 19.977], [9.146, 4.827, 18.674], [2.404, 0.942, 22.41], [9.502, 8.847, 20.188], [4.153, 8.955, 24.178], [4.074, 0.698, 18.784], [7.65, 3.706, 24.166], [6.069, 9.268, 16.742], [5.815, 10.061, 14.865], [9.405, 2.413, 23.795], [2.403, 8.916, 22.223], [4.151, 3.71, 24.164], [0.655, 10.327, 22.706], [0.535, 7.652, 19.929], [7.607, 4.906, 20.612], [2.277, 10.094, 18.605], [9.367, 3.487, 20.096], [5.889, 10.106, 18.649], [7.656, 5.08, 22.696], [0.654, 6.514, 24.224], [7.632, 10.116, 20.561], [4.155, 1.271, 24.223], [5.901, 3.669, 22.209], [5.902, 8.917, 22.223], [3.299, 10.225, 14.34], [7.867, 7.607, 20.054], [0.655, 1.27, 24.225], [0.657, 3.708, 24.164], [4.786, 5.504, 16.399], [2.405, 7.661, 23.802], [0.698, 4.894, 20.476], [7.66, 6.513, 24.226], [9.404, 0.936, 22.415], [5.906, 0.942, 22.412], [4.33, 8.292, 16.644], [9.423, 2.095, 18.564], [0.781, 1.077, 16.767], [0.677, 10.146, 20.594], [9.406, 6.192, 22.408], [9.402, 8.913, 22.221], [4.154, 6.515, 24.222], [5.925, 3.7, 20.126], [7.653, 10.327, 22.708], [5.905, 2.418, 23.793], [4.262, 7.63, 19.957], [2.319, 3.78, 20.067], [2.599, 2.126, 18.83], [8.236, 6.285, 16.844], [2.405, 2.418, 23.792], [4.158, 10.154, 20.543], [2.403, 6.194, 22.408], [7.563, 2.411, 20.142], [0.647, 2.425, 20.323], [7.823, 0.877, 18.798], [7.655, 1.268, 24.228], [9.406, 7.66, 23.802], [0.655, 8.955, 24.178], [5.906, 7.663, 23.804], [2.444, 7.558, 18.19], [7.65, 8.954, 24.18], [5.827, 5.148, 18.736], [8.413, 0.376, 14.905], [8.766, 4.369, 14.396], [1.84, 9.306, 16.143], [9.451, 10.116, 18.659], [4.35, 8.276, 13.09], [1.484, 7.417, 14.674], [10.221, 8.005, 16.795], [2.23, 4.355, 12.804], [0.636, 5.928, 17.916], [4.195, 0.586, 16.699], [3.509, 3.342, 16.496], [6.231, 7.656, 18.192], [5.222, 2.297, 18.895], [9.764, 10.582, 11.545], [0.078, 6.931, 12.387], [5.798, 3.001, 12.588], [10.469, 10.199, 14.074], [6.599, 4.398, 14.624], [2.907, 4.953, 18.431], [1.776, 2.672, 14.802]]}, "run_times": ["melt and quench of 2 cells with the learned potential PET-MAD, 64 runs (164 atoms): 2,941 to 5,178 s each on 4 vCPUs (AMD EPYC, Intel Xeon).", "r²SCAN relaxation in VASP, 128 runs (164 atoms): 1,108 to 4,688 s each on 16 vCPUs (AMD EPYC, Intel Xeon).", "HSE06 single point in VASP, 4 runs (164 atoms): 1,620 to 2,258 s each on 16 vCPUs (AMD EPYC, Intel Xeon)."]}